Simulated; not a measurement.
{"formula": "Ga2O3", "space_group": "C2/m", "property": "a dopant's or impurity's charge states, levels and formation energy", "of": {"defect": "interstitial C"}, "series": ["Guests between the atoms in Ga2O3 (C2/m)", "C between the atoms in different crystals"], "results": {"r²SCAN": {"method": {"name": "r²SCAN supercell at one k-point, searched from several starting structures in PBEsol, with more supplied afterwards, corrected for its size, and set against HSE06's band edges, with the energies of the states that are stable or nearly so from a larger supercell of 160 atoms", "program": "VASP 6.6.1 for the supercells and the alignment of the band edges, and our DFT code for the host's permittivities, gap in HSE06 and competing phases, with our own scripts for the search, the relaxations and the size correction", "known_error": "As it's run here, against 10 measured levels of interstitials (all in Si or Ge), this method was 0.08 eV off on average, or 7% of the gap (18% at worst), where guessing mid-gap is 27% off. Any that it didn't find in the gap (2) count as at its edge. That passed our mark. The tests of the method as it's run here weren't blind: the calculation, and our rules for which values count, were refined after results on those cases had been seen, though nothing was fitted to them. Formation energies were checked only for 8 interstitial 3d metals in Si, and were 0.43 eV (16%) from measured ones on average, and mostly too low.", "formation_energies": "They are VASP's, all lowered by 0.30 eV, which is our DFT code's difference from it on single points at a charge of +4, each with its own elements. That is because VASP's PAW files here are lighter. At a charge of −1 the shifted energy still lies about 0.27 eV below our DFT code's. The codes' difference can change with the guest's valence and bonds, so at another charge most of that shift may not apply."}, "values": {"host_band_gap_in_HSE06_eV": 4.2, "stable_charges": [4, 2, 0, -1, -2], "transition_levels": [{"charges": "+4/+2", "above_valence_band_eV": 2.12, "below_conduction_band_eV": 2.08}, {"charges": "+2/0", "above_valence_band_eV": 3.24, "below_conduction_band_eV": 0.96}, {"charges": "0/-1", "above_valence_band_eV": 3.44, "below_conduction_band_eV": 0.76}, {"charges": "-1/-2", "above_valence_band_eV": 3.82, "below_conduction_band_eV": 0.37}], "formation_energy_with_fermi_level_at_valence_band_top_eV": {"+4": -5.48, "+3": -2.98, "+2": -1.24, "+1": 2.38, "0": 5.24, "-1": 8.67, "-2": 12.49}, "formation_energy_with_fermi_level_in_mid_gap_eV": 2.91, "growth_for_these_energies": {"favours_the_defect": "most", "chemical_potentials_from_elements_at_0_K_eV": {"C": 0.0}, "in_equilibrium_with": ["elemental C"]}, "unpaired_electrons": {"+4": 0, "+2": 0, "0": 0, "-1": 1, "-2": 0}, "capture_of_a_carrier": {"charge_before": 3, "captures": "electron", "zero_phonon_line_eV": 2.45, "relaxation_energy_eV": 2.21, "classical_barrier_to_nonradiative_capture_eV": 0.01, "emission_peak_if_radiative_eV": null, "emission_width_at_300_K_eV": null}}, "bader_charges": {"method": "Bader's partition of r²SCAN's density in our DFT code, on VASP's structures and spins, in units of e. They are usually much smaller than formal charges.", "by_the_cell's_charge": {"+4": {"guest": 2.35, "nearest_neighbours": [{"element": "O", "count": 3, "mean_charge": -1.28, "in_the_perfect_crystal": -1.33}]}, "+2": {"guest": 1.25, "nearest_neighbours": [{"element": "O", "count": 2, "mean_charge": -1.3, "in_the_perfect_crystal": -1.33}]}, "0": {"guest": 0.19, "nearest_neighbours": [{"element": "O", "count": 1, "mean_charge": -1.26, "in_the_perfect_crystal": -1.33}]}, "−1": {"guest": -0.28, "nearest_neighbours": [{"element": "O", "count": 1, "mean_charge": -1.26, "in_the_perfect_crystal": -1.33}]}, "−2": {"guest": -0.6, "nearest_neighbours": [{"element": "O", "count": 1, "mean_charge": -1.28, "in_the_perfect_crystal": -1.33}]}}}, "second_code": {"method": "Our DFT code repeated the stable states in r²SCAN as single points on VASP's structures and spins, with its own PAW files and its own energies of the elements. It then searched each for a lower electronic state, with the spin free and the atoms held. The structures, the band edges, any change in a larger supercell and any hydrogen-like estimate are taken from the first calculation, so those aren't checked.", "levels_above_valence_band": {"(+4/+2)": {"VASP_eV": 2.12, "dft_eV": 2.17, "difference_as_percent_of_the_gap": 1.1}, "(+2/0)": {"VASP_eV": 3.24, "dft_eV": 3.29, "difference_as_percent_of_the_gap": 1.1}, "(0/−1)": {"VASP_eV": 3.44, "dft_eV": 3.51, "difference_as_percent_of_the_gap": 1.8}, "(−1/−2)": {"VASP_eV": 3.82, "dft_eV": 3.81, "difference_as_percent_of_the_gap": -0.4}}, "formation_energy_from_the_elements_in_mid_gap": {"VASP_eV": 3.21, "dft_eV": 2.91, "difference_as_percent": -9.4}, "search_by_charge": {"+4": "It found no state more than 0.05 eV lower.", "+2": "It found no state more than 0.05 eV lower.", "0": "It found no state more than 0.05 eV lower.", "−1": "It found no state more than 0.05 eV lower.", "−2": "It found no state more than 0.05 eV lower."}}, "g0w0": {"method": "Our DFT code ran G₀W₀ from r²SCAN, without spin–orbit coupling, on the host's own cell, with a k-mesh of 5×3×5, and on the defect's closed shells, with the supercell's 80 sites and one k-point. A closed shell's quasiparticle gives the level with the atoms held, and our own code corrects that for the cell's size, taking its charge as a point. VASP's energy of the relaxation that follows is added where an electron leaves, and subtracted where one arrives. A level that takes several electrons at once is the mean of its steps. These levels weren't converged in the cell's size or checked against measurements, and a d or f level can depend strongly on the functional from which G₀W₀ starts.", "host's_gap_eV": 4.91, "levels": {"(+2/0)": {"r²SCAN's_level_as_percent_of_HSE06's_gap": 77, "no_value_in_G₀W₀": "Some of the charge went to a band."}, "(0/−1)": {"r²SCAN's_level_as_percent_of_HSE06's_gap": 82, "G₀W₀'s_level_above_its_valence_band_eV": 4.15, "as_percent_of_its_gap": 85, "steps": [{"from_charge": 0, "to_charge": -1, "G₀W₀'s_level_with_the_atoms_held_eV": 5.83, "r²SCAN's_relaxation_energy_eV": 1.73, "change_in_a_larger_supercell_eV": 0.04}]}, "(−1/−2)": {"r²SCAN's_level_as_percent_of_HSE06's_gap": 91, "G₀W₀'s_level_above_its_valence_band_eV": 4.03, "as_percent_of_its_gap": 82, "steps": [{"from_charge": -2, "to_charge": -1, "G₀W₀'s_level_with_the_atoms_held_eV": 2.98, "r²SCAN's_relaxation_energy_eV": 1.02, "change_in_a_larger_supercell_eV": 0.03}]}}}}, "HSE06": {"method": {"name": "HSE06 supercell at one k-point, with the atoms relaxed from where r²SCAN left them after a search in PBEsol, and from the structures that were supplied afterwards, and corrected for its size, with r²SCAN's changes of energy in a larger supercell of 160 atoms", "program": "Our DFT code, after the semilocal runs in VASP 6.6.1, with our own scripts for the search, the relaxations and the size correction", "known_error": "As it's run here, against 9 measured levels of interstitials (all in Si or Ge), this method was 0.13 eV off on average, or 12% of the gap (28% at worst), where guessing mid-gap is 26% off. Any that it didn't find in the gap (2) count as at its edge. That missed our pass mark, since it lacked over a fifth of the levels. It gave no value for 1 more. The tests of the method as it's run here weren't blind: the calculation, and our rules for which values count, were refined after results on those cases had been seen, though nothing was fitted to them."}, "values": {"host_band_gap_eV": 4.21, "stable_charges": [4, 2, 0, -1, -2], "transition_levels": [{"charges": "+4/+2", "above_valence_band_eV": 2.24, "below_conduction_band_eV": 1.97}, {"charges": "+2/0", "above_valence_band_eV": 3.4, "below_conduction_band_eV": 0.8}, {"charges": "0/-1", "above_valence_band_eV": 3.64, "below_conduction_band_eV": 0.57}, {"charges": "-1/-2", "above_valence_band_eV": 3.76, "below_conduction_band_eV": 0.45}]}}, "DD-RSH-CAM": {"method": {"name": "DD-RSH-CAM supercell at one k-point, with the atoms relaxed from where r²SCAN left them after a search in PBEsol, and from the structures that were supplied afterwards, and corrected for its size, with r²SCAN's changes of energy in a larger supercell of 160 atoms", "program": "Our DFT code, after the semilocal runs in VASP 6.6.1, with our own scripts for the search, the relaxations and the size correction", "known_error": "As it's run here, against 9 measured levels of interstitials (all in Si or Ge), this method was 0.23 eV off on average, or 20% of the gap (54% at worst), and mostly too high, where guessing mid-gap is 26% off. Any that it didn't find in the gap (2) count as at its edge. That missed our pass mark, since it lacked over a fifth of the levels. It gave no value for 1 more. The tests of the method as it's run here weren't blind: the calculation, and our rules for which values count, were refined after results on those cases had been seen, though nothing was fitted to them."}, "values": {"host_band_gap_eV": 5.72, "stable_charges": [4, 2, 0, -1, -2], "transition_levels": [{"charges": "+4/+2", "above_valence_band_eV": 3.28, "below_conduction_band_eV": 2.44}, {"charges": "+2/0", "above_valence_band_eV": 4.55, "below_conduction_band_eV": 1.17}, {"charges": "0/-1", "above_valence_band_eV": 4.8, "below_conduction_band_eV": 0.93}, {"charges": "-1/-2", "above_valence_band_eV": 4.94, "below_conduction_band_eV": 0.78}]}}}, "formation_energy_from_the_elements_in_mid_gap": {"about": "The guest comes from its element at 0 K, and any atom that it replaces returns to its own, so no compound limits their chemical potentials. The Fermi level is in the middle of HSE06's gap, and each method has its own lowest charge there. The elements have r²SCAN's structures and magnetic orders in each method, but for weak moments and moves worth under 0.05 eV, and any change that r²SCAN found in a larger supercell is added in each. Unless it's noted otherwise, the r²SCAN and rev-vdW-DF2 values are VASP's, shifted by our DFT code's difference from it on single points in r²SCAN. The HSE06 value comes from the same code and supercells as its levels, with no dispersion forces. The rev-vdW-DF2 value comes from single points in VASP on r²SCAN's structures and spins, at each charge within 0.5 eV of the lowest in r²SCAN. HSE06's and rev-vdW-DF2's formation energies haven't been checked against measurements. The shift of VASP's values is 0.30 eV downwards.", "r²SCAN": {"program": "VASP, shifted towards our DFT code", "charge": 4, "energy_eV": 2.91}, "HSE06": {"program": "our DFT code", "charge": 4, "energy_eV": 2.59, "by_charge_with_fermi_level_at_valence_band_top_eV": {"+4": -5.82, "+2": -1.34, "0": 5.46, "−1": 9.09, "−2": 12.85}}, "rev-vdW-DF2": {"program": "VASP, shifted towards our DFT code", "charge": 4, "energy_eV": 2.62}, "agreement": {"on_the_sign": "they agree", "spread_eV": 0.32, "spread_as_percent_of_the_mean_size": 12}}, "explaining_quantities": {"about": "These are for the first supercell, and the charges that came out stable, except those whose energy is only an estimate. Each functional relaxes from the last one's structure, and stops once it's predicted to gain under 8 meV more (16 in r²SCAN, after its first step), so distances may be a few hundredths of an Å off its own minimum, or still the last one's. One k-point can split bonds that should be equal, by as much as 6% for a soft centre in a narrow gap, and so a splitting of that size doesn't show a real distortion. A guest's move off its site may be false too. Orbitals are Kohn–Sham ones at the supercell's one k-point, which misses the band edges, and count from that functional's own valence-band top with no correction for the cell's charge, so they aren't transition levels. The nearest atoms needn't all be bonded.", "host_band_edges_on_r²SCAN's_structure_with_the_mean_potentials_aligned": {"r²SCAN": {"valence_band_top_eV": 0.0, "conduction_band_bottom_eV": 3.0}, "HSE06": {"valence_band_top_eV": -0.86, "conduction_band_bottom_eV": 3.34}}, "host_static_permittivity_in_r²SCAN_principal_values": [10.1, 10.5, 12.4], "r²SCAN": {"moments_and_shares": "within VASP's atomic spheres", "by_charge": {"+4": {"nearest_atoms_Å": {"O": [1.25, 1.3, 1.34, 2.5]}, "largest_move_of_a_host_atom_Å": 1.32, "the_cell's_moment_μB": 0, "highest_filled_orbital": {"eV": -0.05, "percent_on_the_guest": 0}, "lowest_empty_orbital": {"eV": 3.58, "percent_on_the_guest": 1}}, "+2": {"nearest_atoms_Å": {"O": [1.26, 1.33, 2.6], "Ga": [1.98]}, "largest_move_of_a_host_atom_Å": 0.61, "the_cell's_moment_μB": 0, "highest_filled_orbital": {"eV": 0.19, "percent_on_the_guest": 14}, "lowest_empty_orbital": {"eV": 3.79, "percent_on_the_guest": 9}}, "0": {"nearest_atoms_Å": {"O": [1.26, 2.73], "Ga": [1.94, 1.98]}, "largest_move_of_a_host_atom_Å": 0.87, "the_cell's_moment_μB": 0, "highest_filled_orbital": {"eV": 1.95, "percent_on_the_guest": 21}, "lowest_empty_orbital": {"eV": 3.77, "percent_on_the_guest": 32}}, "-1": {"nearest_atoms_Å": {"O": [1.32], "Ga": [1.93, 2.04, 2.11]}, "largest_move_of_a_host_atom_Å": 1.5, "the_cell's_moment_μB": 1, "moment_on_the_guest_μB": 0.24, "highest_filled_orbital": {"eV": 2.06, "percent_on_the_guest": 16}, "lowest_empty_orbital": {"eV": 2.98, "percent_on_the_guest": 22}}, "-2": {"nearest_atoms_Å": {"O": [1.4], "Ga": [1.91, 1.97, 1.97]}, "largest_move_of_a_host_atom_Å": 1.59, "the_cell's_moment_μB": 0, "highest_filled_orbital": {"eV": 2.13, "percent_on_the_guest": 17}, "lowest_empty_orbital": {"eV": 4.07, "percent_on_the_guest": 1}}}}, "HSE06": {"moments_and_shares": "Hirshfeld's and Voronoi's, in our DFT code", "by_charge": {"+4": {"nearest_atoms_Å": {"O": [1.24, 1.29, 1.32, 2.53]}, "largest_move_of_a_host_atom_Å": 1.28, "the_cell's_moment_μB": 0, "highest_filled_orbital": {"eV": -0.06, "percent_on_the_guest": 0}, "lowest_empty_orbital": {"eV": 4.83, "percent_on_the_guest": 1}}, "+2": {"nearest_atoms_Å": {"O": [1.25, 1.3, 2.63], "Ga": [1.97]}, "largest_move_of_a_host_atom_Å": 0.69, "the_cell's_moment_μB": 0, "highest_filled_orbital": {"eV": 0.36, "percent_on_the_guest": 22}, "lowest_empty_orbital": {"eV": 5.03, "percent_on_the_guest": 1}}, "0": {"nearest_atoms_Å": {"O": [1.25], "Ga": [1.95, 1.98, 2.76]}, "largest_move_of_a_host_atom_Å": 0.87, "the_cell's_moment_μB": 0, "highest_filled_orbital": {"eV": 2.2, "percent_on_the_guest": 33}, "lowest_empty_orbital": {"eV": 5.1, "percent_on_the_guest": 20}}, "-1": {"nearest_atoms_Å": {"O": [1.31], "Ga": [1.94, 2.04, 2.13]}, "largest_move_of_a_host_atom_Å": 1.5, "the_cell's_moment_μB": 1, "moment_on_the_guest_μB": 0.35, "highest_filled_orbital": {"eV": 2.41, "percent_on_the_guest": 28}, "lowest_empty_orbital": {"eV": 4.28, "percent_on_the_guest": 33}}, "-2": {"nearest_atoms_Å": {"O": [1.39], "Ga": [1.92, 1.97, 1.97]}, "largest_move_of_a_host_atom_Å": 1.6, "the_cell's_moment_μB": 0, "highest_filled_orbital": {"eV": 2.41, "percent_on_the_guest": 34}, "lowest_empty_orbital": {"eV": 5.29, "percent_on_the_guest": 1}}}}, "DD-RSH-CAM": {"moments_and_shares": "Hirshfeld's and Voronoi's, in our DFT code", "by_charge": {"+4": {"nearest_atoms_Å": {"O": [1.23, 1.28, 1.3, 2.56]}, "largest_move_of_a_host_atom_Å": 1.26, "the_cell's_moment_μB": 0, "highest_filled_orbital": {"eV": -0.06, "percent_on_the_guest": 0}, "lowest_empty_orbital": {"eV": 6.37, "percent_on_the_guest": 1}}, "+2": {"nearest_atoms_Å": {"O": [1.24, 1.28, 2.64], "Ga": [1.97]}, "largest_move_of_a_host_atom_Å": 0.78, "the_cell's_moment_μB": 0, "highest_filled_orbital": {"eV": 0.51, "percent_on_the_guest": 25}, "lowest_empty_orbital": {"eV": 6.59, "percent_on_the_guest": 1}}, "0": {"nearest_atoms_Å": {"O": [1.24], "Ga": [1.96, 1.99, 2.74]}, "largest_move_of_a_host_atom_Å": 0.87, "the_cell's_moment_μB": 0, "highest_filled_orbital": {"eV": 2.57, "percent_on_the_guest": 36}, "lowest_empty_orbital": {"eV": 6.7, "percent_on_the_guest": 8}}, "-1": {"nearest_atoms_Å": {"O": [1.31], "Ga": [1.96, 2.03, 2.18]}, "largest_move_of_a_host_atom_Å": 1.54, "the_cell's_moment_μB": 1, "moment_on_the_guest_μB": 0.38, "highest_filled_orbital": {"eV": 2.79, "percent_on_the_guest": 32}, "lowest_empty_orbital": {"eV": 6.05, "percent_on_the_guest": 34}}, "-2": {"nearest_atoms_Å": {"O": [1.4], "Ga": [1.93, 1.98, 1.98]}, "largest_move_of_a_host_atom_Å": 1.64, "the_cell's_moment_μB": 0, "highest_filled_orbital": {"eV": 2.87, "percent_on_the_guest": 38}, "lowest_empty_orbital": {"eV": 6.86, "percent_on_the_guest": 1}}}}}, "structure": {"host": {"relaxed_in": "r²SCAN", "relaxed_by": "our DFT code", "cell": {"a": 12.256, "b": 3.04, "c": 5.809, "beta": 103.81}, "sites": [["Ga", "4i", 0.0905, 0, 0.2948], ["Ga", "4i", 0.3413, 0, 0.1856], ["O", "4i", 0.1642, 0, 0.6091], ["O", "4i", 0.1733, 0, 0.0635], ["O", "4i", 0.4963, 0, 0.7562]], "starting_structure": "a measured one from the Crystallography Open Database"}, "defect_in_r²SCAN": {"supercell_vectors_Å": [[7.517, 1.52, -5.638], [-6.128, 7.599, -0.002], [4.74, 7.599, 5.643]], "the_16_nearest_atoms_from_the_guest_by_charge_Å": {"+4": [["O", -0.75, -0.28, 0.96], ["O", -0.24, -0.33, -1.23], ["O", 1.14, 0.69, 0.15], ["O", 1.52, -1.99, -0.09], ["Ga", 2.12, -0.65, -1.35], ["Ga", -2.15, -0.48, -1.67], ["Ga", 1.95, 1.0, 1.92], ["O", -2.61, 1.06, -0.79], ["O", -0.95, 2.53, 1.2], ["Ga", -1.5, 2.51, -0.57], ["Ga", -1.36, 1.11, 2.42], ["O", -0.09, 2.45, -1.85], ["Ga", 1.94, -2.05, 1.7], ["O", 1.95, 0.93, -2.5], ["O", 0.55, 1.02, 3.1], ["O", -2.57, -2.01, -0.78]], "+2": [["O", -0.31, -0.46, 1.13], ["O", 1.17, 0.62, -0.11], ["Ga", -1.31, -0.45, -1.41], ["O", 0.15, -0.63, -2.52], ["O", 1.58, -2.09, -0.46], ["O", -0.8, 2.45, 0.88], ["Ga", -1.21, 1.09, 2.23], ["Ga", 2.03, -0.72, -1.77], ["Ga", 2.09, 0.91, 1.62], ["O", -2.34, 1.04, -1.29], ["Ga", -1.26, 2.49, -0.91], ["O", 0.73, 1.04, 2.84], ["Ga", 2.04, -2.12, 1.34], ["O", -2.23, -2.01, -1.21], ["Ga", -1.15, -2.17, 2.14], ["O", 0.1, 2.41, -2.22]], "0": [["O", -0.32, 1.2, -0.2], ["Ga", 0.62, 0.24, 1.82], ["Ga", 0.35, -1.22, -1.52], ["O", -2.36, -1.06, 0.87], ["Ga", 0.39, 2.13, -1.71], ["O", 0.0, -2.76, -0.33], ["O", 2.29, -1.12, -1.14], ["O", 1.63, -1.28, 1.94], ["O", 0.52, 0.46, -2.87], ["O", -1.56, -1.13, -2.24], ["O", 1.5, 1.87, 1.77], ["O", -0.87, 0.43, 2.88], ["Ga", 0.5, -2.65, 1.42], ["O", 2.24, 1.95, -1.15], ["Ga", -2.87, -1.1, -0.9], ["O", -2.49, 1.94, 0.9]], "-1": [["O", 1.32, -0.03, 0.02], ["Ga", -0.7, -0.07, -1.8], ["Ga", -0.58, 1.49, 1.26], ["Ga", -0.57, -1.57, 1.29], ["O", -0.72, -0.05, 2.69], ["O", 1.38, 1.55, 1.99], ["O", 1.36, -1.62, 1.98], ["O", -2.47, 1.49, 0.81], ["O", -2.44, -1.55, 0.81], ["O", -0.17, 3.0, 0.02], ["Ga", 2.61, 1.42, 0.55], ["Ga", 2.61, -1.51, 0.54], ["O", -0.15, -3.06, 0.04], ["O", -1.68, 1.47, -2.12], ["O", -1.69, -1.6, -2.12], ["O", 2.42, 1.58, -1.3]], "-2": [["O", 1.4, 0.0, 0.04], ["Ga", -0.66, -0.01, -1.8], ["Ga", -0.55, -1.53, 1.12], ["Ga", -0.56, 1.53, 1.11], ["O", -0.72, 0.0, 2.64], ["O", 1.38, 1.61, 1.93], ["O", 1.39, -1.61, 1.95], ["Ga", 2.58, -1.44, 0.46], ["Ga", 2.58, 1.44, 0.46], ["O", -2.48, -1.53, 0.74], ["O", -2.49, 1.54, 0.74], ["O", -0.13, -3.1, -0.05], ["O", -0.17, 3.1, -0.07], ["O", -1.68, 1.51, -2.19], ["O", -1.68, -1.53, -2.18], ["O", 2.38, 1.64, -1.4]]}}}, "notes": {"on all the methods": ["Charges from +4 to −2 were calculated, in a supercell of 80 atoms whose images lie 9.5 Å apart. There, at one mean-value k-point, away from Γ, VASP relaxed 146 defect structures with PBEsol, and then, with r²SCAN, the best at each charge that the defect held. A relaxation stops, often at its first step in the second functional, once it is predicted to gain under 4 meV more in the first or 8 meV in the second (16 after its first step), and that gain is counted. One that runs out of steps may have up to 50 meV left. The size correction (after Kumagai and Oba) uses a static permittivity of 10.1 to 12.5 by axis. Of the structures in PBEsol, 72 began from random places, at charges of +4, +2, +1, 0, −1 and −2, and 13 of these came to no usable end. Where PBEsol left other forms near the best there, the lowest few were relaxed in r²SCAN too. Last, 14 in PBEsol began from the best structure of a nearby charge. That stage found no clearly lower state that is counted. Since the first supercell's size can decide between close structures, one more of them, at a charge of +4, was relaxed in r²SCAN in a larger one too. No clearly lower state came of that. After all that, one more structure was supplied, since other runs of ours suggested a lower state or a further stable charge. At +3 there was one from a separate search of ours for the same defect, in r²SCAN and HSE06, whose moves of the atoms were copied from a wider supercell. That one was relaxed in r²SCAN in the first supercell and, if it was sound there, in the larger one, which decides. That lowered r²SCAN's own state by 0.71 eV at +3. No such find was supplied at other charges, whose changes in the larger supercell stay as they were.", "But for what was supplied, only its likeliest places and some random ones were calculated, so a lower one may have been missed.", "A guest that takes a host atom's site, and leaves that atom between the others, can count as this defect too, but the search often misses such forms. The values aren't compared with those of the two as separate defects, which may cost less.", "Only the nearest neighbours are listed, so longer bonds may be left out.", "Every value leaves out spin–orbit coupling, which in r²SCAN hardly changes the host's gap.", "The host was relaxed with its symmetry kept. On a coarser k-mesh that both codes took, VASP's gap with the supercell's PAW files differs from our DFT code's in HSE06 by −0.022 eV (−0.5%), and in DD-RSH-CAM by −0.020 eV (−0.4%).", "DD-RSH-CAM's share of exact exchange comes from the electronic permittivity in r²SCAN, and wasn't made self-consistent. Fitted to the screening in the random-phase approximation on r²SCAN's bands, its inverse range is 1.48 Å⁻¹.", "The search can still miss a lower structure. In 91 settled defects of a random sample, twelve further random starting structures at each charge that they held lowered the least energy at some Fermi level by over 0.1 eV in 11, in r²SCAN's first supercell. The median of those falls was 0.4 eV (17% of the gap), and the largest 1.9 eV. Counting unstable charges too, 27 of 424 states fell by over 0.1 eV. This record's values include no such further random structures.", "To scale any error here, 0.1 eV is 2.4% of this crystal's gap in HSE06. The tests and other runs of ours that the methods' notes cite mostly used earlier builds of the programs."], "on r²SCAN": ["Aligned by the mean electrostatic potential, HSE06's valence-band top lies 0.86 eV below r²SCAN's, and its conduction-band bottom 0.34 eV above r²SCAN's, whose gap is 3.00 eV with the supercell's settings. Unless it is said below, a deep level stays put while those edges move, so its depth changes by that edge's shift.", "With r²SCAN, VASP also relaxed the states that are stable or nearly so in a larger supercell, of 160 atoms whose images lie 12.2 Å apart, and corrected them likewise. That changed their energies by +0.21 eV at +4, 0.00 eV at +3, 0.00 eV at +2, +0.03 eV at +1, −0.02 eV at 0, +0.02 eV at −1 and +0.05 eV at −2. The results include those changes, while the structures and the relaxation that follows a capture are the first cell's. Any other charge takes the change of the nearest one that was repeated. Counting from the valence-band top, the first cell alone gave (+4/+2) at 2.22 eV; (+2/0) at 3.25 eV; (0/−1) at 3.39 eV; (−1/−2) at 3.79 eV. A still larger cell might move (+4/+2) and the formation energy by up to as much again, either way.", "The level (+4/+2) takes more than one electron at once (negative U), and there the charge +3 lies 0.38 eV higher. The level (+2/0) takes more than one electron at once (negative U), and there the charge +1 lies 0.38 eV higher.", "At a charge of +2, it has 2 O at 1.26 to 1.33 Å. At a charge of +4, it has 3 O at 1.25 to 1.34 Å, and one Ga atom has moved 1.3 Å away from it. At a charge of 0, it has 1 O at 1.26 Å, and one O atom has moved 0.9 Å away from it. At a charge of −1, with one unpaired electron and 68% of the atoms' spin on one C, one O and one Ga, it has 1 O at 1.32 Å, and one O atom has moved 1.5 Å away from it. At a charge of −2, it has 1 O at 1.40 Å, and one O atom has moved 1.6 Å away from it.", "At a charge of +3 the defect can capture an electron from the conduction-band bottom, which frees 2.45 eV. The atoms then move, by 7.3 amu^½ Å in mass-weighted distance, and give 2.21 eV to phonons, so the emission peaks at 0.25 eV. Of that relaxation, 0.30 eV is the correction for the cell's size, mostly for the ions' polarisation beyond it. The motion and its forces are only those within the cell. By the forces that set off that motion, the phonons' mean energy is 46 meV, and so the Huang–Rhys factor is 48. That makes the band 0.75 eV wide at half its height in the cold, and 0.89 eV at 300 K. The two states' parabolas cross 0.01 eV up, which is the classical barrier to capture without light. Any error in HSE06's gap passes into these energies. This capture is at the level (+3/+2), 1.74 eV above the valence-band top and 2.45 eV below the conduction-band bottom. That isn't among the levels above, since the state at a charge of +3 misses being stable by 0.38 eV where it comes nearest. In that state, with one unpaired electron and 56% of the atoms' spin on one C, it has 3 O at 1.37 Å. Stiff modes rule the phonons' mean energy, so the Huang–Rhys factor is a lower bound. By these energies so much of what the capture frees goes to phonons that it would hardly give light, so its peak and width are only for information. In our tests of an earlier version of this method in GaN, emission peaks were 0.15 to 0.9 eV too low, or 4 to 26% of its gap.", "With the Fermi level less than 1.37 eV above the valence-band top its energy is below zero, so it would form until it had pushed the Fermi level back.", "The size correction reaches 2.8 eV in the first supercell, so the energy at a charge of +4 and +3 is less sure. HSE06 often makes so wide a gap too narrow, by a few tenths of an eV or, in the widest, by over 2 eV, so levels may lie further from one edge or both than is given, and one just inside the true gap may be missed. The edges' error also passes into the formation energies of charged states, and of those with a shallow or localised carrier.", "The chemical potentials rest on energies at 0 K in r²SCAN, by our DFT code, of the elements, the host and any competing phases, each relaxed within its symmetry and searched for lower magnetic states in small cells. Those phases were picked from lists of known and predicted crystals by earlier calculations and learned potentials' estimates, so one may have been missed. Unmeasured cells that seem to be only the host with a little of the guest weren't counted.", "At a charge of −2 it has in effect taken one O's site in the first supercell, so the atom without a site is the host's."], "on HSE06": ["Our DFT code then relaxed the perfect cell and eight of the defect's structures in HSE06, on the same lattice. The perfect cell's atoms moved by up to 0.02 Å, which gained 0.04 eV, and the defect's structures were given the same moves beforehand. The valence-band top and the gap of 4.21 eV are HSE06's by our DFT code for the crystal's own cell, whose atoms were relaxed likewise, but on a k-mesh and with its symmetry kept. That widened the gap by 0.01 eV.", "At each structure's end our DFT code searched for a lower electronic state, with the net spin free. The atoms were held in that search, so it can miss a state that is lower only once they have moved. For the states that count it found none more than 0.03 eV lower.", "Last, this hybrid relaxed the defect straight from each supplied structure. At +3 that gave the state that counts, whose gain on relaxing is from there.", "With r²SCAN, VASP also relaxed the states that are stable or nearly so in a larger supercell, of 160 atoms whose images lie 12.2 Å apart, and corrected them likewise. That changed their energies by +0.21 eV at +4, 0.00 eV at +3, 0.00 eV at +2, +0.03 eV at +1, −0.02 eV at 0, +0.02 eV at −1 and +0.05 eV at −2. HSE06 wasn't run in that cell, and its energies at those charges are given the same changes. A still larger cell might move a level by up to as much again, either way. Any other charge takes the change of the nearest one that was repeated.", "As the Fermi level rises through the gap, the defect's charge goes from +4 to +2, then 0, then −1, then −2. (+4/+2) lies 2.24 eV above the valence-band top and 1.97 eV below the conduction-band bottom. It takes more than one electron at once (negative U), and there the charge +3 lies 0.42 eV higher. (+2/0) lies 3.40 eV above the valence-band top and 0.80 eV below the conduction-band bottom. It takes more than one electron at once (negative U), and there the charge +1 lies 0.57 eV higher. (0/−1) lies 3.64 eV above the valence-band top and 0.57 eV below the conduction-band bottom. (−1/−2) lies 3.76 eV above the valence-band top and 0.45 eV below the conduction-band bottom.", "Counting from the valence-band top, the study from r²SCAN's energies, in HSE06's gap of 4.20 eV on r²SCAN's structure, has (+4/+2) at 2.12 eV; (+2/0) at 3.24 eV; (0/−1) at 3.44 eV; (−1/−2) at 3.82 eV.", "At a charge of +2, it has 2 O at 1.25 to 1.30 Å. At a charge of +4, it has 3 O at 1.24 to 1.32 Å, and one Ga atom has moved 1.3 Å away from it. At a charge of 0, it has 1 O at 1.25 Å, and one O atom has moved 0.9 Å away from it. At a charge of −1, with one unpaired electron and 58% of the atoms' spin on one C and one O, it has 1 O at 1.31 Å, and one O atom has moved 1.5 Å away from it. At a charge of −2, it has 1 O at 1.39 Å, and one O atom has moved 1.6 Å away from it.", "The defect's own relaxation in HSE06 gained 0.09 eV at +4, 0.42 eV at +3, 0.09 eV at +2, 0.05 eV at +1, 0.03 eV at 0, 0.02 eV at −1 and 0.02 eV at −2.", "The following capture's numbers are only for information, and aren't settled, since one of its two states isn't counted as stable. At a charge of +3 the defect can capture an electron from the conduction-band bottom, which frees 2.38 eV. The atoms then move, by 7.5 amu^½ Å in mass-weighted distance, and give 2.36 eV to phonons, so the emission peaks at 0.02 eV. Of that relaxation, 0.30 eV is the correction for the cell's size, mostly for the ions' polarisation beyond it. The motion and its forces are only those within the cell. Any error in HSE06's gap passes into these energies. So this capture's relaxation may include a step from one well to another, which one pair of parabolas doesn't describe, and no phonon energy, Huang–Rhys factor, barrier or width is given. This capture is at the level (+3/+2), 1.82 eV above the valence-band top and 2.38 eV below the conduction-band bottom. That isn't among the levels above, since the state at a charge of +3 misses being stable by 0.42 eV where it comes nearest. In that state, with one unpaired electron and 46% of the atoms' spin on one C, it has 3 O at 1.36 Å.", "The charge −1 is stable by only 0.06 eV, which is within this method's error, so it may not be stable at all. HSE06 often makes so wide a gap too narrow, by a few tenths of an eV or, in the widest, by over 2 eV, so levels may lie further from one edge or both than is given, and one just inside the true gap may be missed.", "At a charge of −2 it has in effect taken one O's site in the first supercell, so the atom without a site is the host's."], "on DD-RSH-CAM": ["Our DFT code then relaxed the perfect cell and eight of the defect's structures in DD-RSH-CAM, on the same lattice. The perfect cell's atoms moved by up to 0.06 Å, which gained 0.19 eV, and the defect's structures were given the same moves beforehand. The valence-band top and the gap of 5.72 eV are DD-RSH-CAM's by our DFT code for the crystal's own cell, whose atoms were relaxed likewise, but on a k-mesh and with its symmetry kept. That widened the gap by 0.04 eV. DD-RSH-CAM's share of exact exchange falls from 100% at short range to 26% at long range, which is the inverse of the crystal's electronic permittivity, and is half way between at 0.3 Å.", "At each structure's end our DFT code searched for a lower electronic state, with the net spin free. The atoms were held in that search, so it can miss a state that is lower only once they have moved. For the states that count it found none more than 0.03 eV lower.", "Last, this hybrid relaxed the defect straight from each supplied structure. At +3 that gave the state that counts, whose gain on relaxing is from there.", "With r²SCAN, VASP also relaxed the states that are stable or nearly so in a larger supercell, of 160 atoms whose images lie 12.2 Å apart, and corrected them likewise. That changed their energies by +0.21 eV at +4, 0.00 eV at +3, 0.00 eV at +2, +0.03 eV at +1, −0.02 eV at 0, +0.02 eV at −1 and +0.05 eV at −2. DD-RSH-CAM wasn't run in that cell, and its energies at those charges are given the same changes. A still larger cell might move a level by up to as much again, either way. Any other charge takes the change of the nearest one that was repeated.", "As the Fermi level rises through the gap, the defect's charge goes from +4 to +2, then 0, then −1, then −2. (+4/+2) lies 3.28 eV above the valence-band top and 2.44 eV below the conduction-band bottom. It takes more than one electron at once (negative U), and there the charge +3 lies 0.36 eV higher. (+2/0) lies 4.55 eV above the valence-band top and 1.17 eV below the conduction-band bottom. It takes more than one electron at once (negative U), and there the charge +1 lies 0.62 eV higher. (0/−1) lies 4.80 eV above the valence-band top and 0.93 eV below the conduction-band bottom. (−1/−2) lies 4.94 eV above the valence-band top and 0.78 eV below the conduction-band bottom.", "Counting from the valence-band top, the study from r²SCAN's energies, in HSE06's gap of 4.2 eV, has (+4/+2) at 2.12 eV; (+2/0) at 3.24 eV; (0/−1) at 3.44 eV; (−1/−2) at 3.82 eV. That puts (+4/+2) 2.07 eV, (+2/0) 0.96 eV, (0/−1) 0.76 eV and (−1/−2) 0.37 eV below HSE06's conduction-band bottom.", "At a charge of +2, it has 2 O at 1.24 to 1.28 Å, and one O atom has moved 0.8 Å towards it. At a charge of +4, it has 3 O at 1.23 to 1.30 Å, and one Ga atom has moved 1.3 Å away from it. At a charge of 0, it has 1 O at 1.24 Å, and one O atom has moved 0.9 Å away from it. At a charge of −1, with one unpaired electron and 61% of the atoms' spin on one C and one O, it has 1 O at 1.31 Å, and one O atom has moved 1.5 Å away from it. At a charge of −2, it has 1 O at 1.40 Å, and one O atom has moved 1.6 Å away from it.", "The defect's own relaxation in DD-RSH-CAM gained 0.41 eV at +4, 0.58 eV at +3, 0.36 eV at +2, 0.10 eV at +1, 0.07 eV at 0, 0.12 eV at −1 and 0.14 eV at −2.", "The following capture's numbers are only for information, and aren't settled, since one of its two states isn't counted as stable. At a charge of +2 the defect can capture a hole from the valence-band top, which frees 2.92 eV. The atoms then move, by 7.7 amu^½ Å in mass-weighted distance, and give 2.96 eV to phonons, which is more than that, so it gives off no light. Of that relaxation, 0.42 eV is the correction for the cell's size, mostly for the ions' polarisation beyond it. The motion and its forces are only those within the cell. Any error in DD-RSH-CAM's gap passes into these energies. So this capture's relaxation may include a step from one well to another, which one pair of parabolas doesn't describe, and no phonon energy, Huang–Rhys factor, barrier or width is given. This capture is at the level (+3/+2), 2.92 eV above the valence-band top and 2.80 eV below the conduction-band bottom. That isn't among the levels above, since the state at a charge of +3 misses being stable by 0.36 eV where it comes nearest. In that state, with one unpaired electron and 47% of the atoms' spin on one C, it has 3 O at 1.35 Å.", "The charge −1 is stable by only 0.07 eV, which is within this method's error, so it may not be stable at all. In our tests on oxides of Zn, Cd or main-group metals, DD-RSH-CAM's gap was usually wider than the measured one, in nine of them by 0.7 eV on average. So this gap may be too wide, and levels may lie nearer one edge or both than is given.", "At a charge of −1 and −2 it has in effect taken one O's site in the first supercell, so the atom without a site is the host's."]}, "run_times": ["HSE06 single point, with a search for lower states, in our DFT code, 2 runs (80 to 81 atoms): 13 to 17 s each on one H100.", "HSE06 relaxation, with a search for lower states, in our DFT code, 7 runs (80 to 81 atoms): 15 to 31 s each on one H100.", "HSE06 band edges of the host in our DFT code (10 atoms): 18 s on 16 vCPUs (AMD EPYC).", "HSE06 relaxation of the host's own cell in our DFT code (10 atoms): 97 s on 8 vCPUs (Intel Xeon).", "HSE06 band edges of the host in our DFT code (10 atoms): 29 s on 8 vCPUs (AMD EPYC).", "HSE06 relaxation, with a search for lower states, in our DFT code (81 atoms): 28 s on one H200.", "HSE06 relaxation, with a search for lower states, in our DFT code, 2 runs (81 atoms): 310 to 702 s each on 8 vCPUs (AMD EPYC).", "DD-RSH-CAM single point, with a search for lower states, in our DFT code, 2 runs (80 to 81 atoms): 28 s each on one H100.", "DD-RSH-CAM relaxation, with a search for lower states, in our DFT code, 3 runs (80 to 81 atoms): 19 to 47 s each on one H200.", "DD-RSH-CAM band edges of the host in our DFT code (10 atoms): 24 s on 16 vCPUs (AMD EPYC).", "DD-RSH-CAM relaxation of the host's own cell in our DFT code (10 atoms): 240 s on 8 vCPUs (Intel Xeon).", "DD-RSH-CAM band edges of the host in our DFT code (10 atoms): 210 s on 8 vCPUs (Intel Xeon).", "DD-RSH-CAM relaxation, with a search for lower states, in our DFT code, 5 runs (81 atoms): 24 to 42 s each on one H100.", "DD-RSH-CAM relaxation, with a search for lower states, in our DFT code, 2 runs (81 atoms): 634 to 1,492 s each on 8 vCPUs (AMD EPYC).", "HSE06 single point of a reference in our DFT code (4 atoms): 24 s on 8 vCPUs (AMD EPYC).", "r²SCAN single point, with a search for lower states, in our DFT code, 6 runs (80 to 81 atoms): 33 to 82 s each on 8 vCPUs (AMD EPYC, Intel Xeon).", "r²SCAN single point of a reference in our DFT code (4 atoms): 4 s on 8 vCPUs (AMD EPYC).", "G₀W₀ of the host in our DFT code (10 atoms): 16 s on 16 vCPUs (AMD EPYC).", "G₀W₀ of a doped supercell in our DFT code, 3 runs (81 atoms): 108 to 231 s each on 16 vCPUs (AMD EPYC, Intel Xeon)."]}